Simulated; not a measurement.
{"formula": "CaZn3O4", "space_group": "Cm", "property": "electronic permittivity and Born charges", "method": {"name": "HSE06 perturbation theory, with the ions held, on the structure from r²SCAN", "program": "our DFT code", "known_error": "In our tests of HSE06 on 19 crystals without moments, the electronic permittivity was typically 2% from the measured one, and at worst 35% too low."}, "notes": ["Those differ slightly, which adds to the error of any difference between the runs, and can by itself fail a check.", "The indices and the reflectance, at normal incidence, hold well below the gap and above the vibrations, and the polarisability is by Clausius and Mossotti's relation. A single permittivity is a mean over directions, and the single index and the reflectance follow from the mean electronic permittivity. The principal indices are listed lowest first, and the birefringence is their spread.", "Tensors have x along a and y in the plane of a and b, and a Born tensor is that of the atom at its site's listed position, with a row for each direction of the field. An element's sites are numbered in the structure's order.", "The structure's stability wasn't tested in HSE06.", "The remaining notes are on the crystal's structure and ground state.", "The gap of an oxide of Zn, Cd, In or tetravalent Sn in r²SCAN is often half the real one."], "caution": "Some of these results are doubtful; see the notes after them.", "values": {"electronic_permittivity": 3.59, "refractive_index": 1.9, "principal_refractive_indices": [1.883, 1.896, 1.908], "birefringence": 0.025, "reflectance_below_the_gap": 0.096, "electronic_polarisability_Å3_per_formula_unit": 11.6, "electronic_permittivity_tensor": [[3.56, 0, 0.02], [0, 3.64, 0], [0.02, 0, 3.58]], "born_charges_e": [{"site": "Ca", "mean": 2.22, "tensor": [[2.18, 0, 0.07], [0, 2.12, 0], [0.05, 0, 2.37]]}, {"site": "Zn1", "mean": 2.08, "tensor": [[1.86, 0, 0.08], [0, 2.14, 0], [0.06, 0, 2.23]]}, {"site": "Zn2", "mean": 2.04, "tensor": [[2.16, 0, 0.14], [0, 2.12, 0], [0.12, 0, 1.83]]}, {"site": "Zn3", "mean": 2.09, "tensor": [[2.17, 0, -0.17], [0, 2.13, 0], [-0.14, 0, 1.97]]}, {"site": "O1", "mean": -2.09, "tensor": [[-2.0, 0, -0.15], [0, -2.19, 0], [-0.12, 0, -2.07]]}, {"site": "O2", "mean": -2.18, "tensor": [[-2.16, 0, -0.04], [0, -2.16, 0], [-0.04, 0, -2.22]]}, {"site": "O3", "mean": -2.06, "tensor": [[-2.21, 0, -0.02], [0, -1.95, 0], [-0.02, 0, -2.02]]}, {"site": "O4", "mean": -2.1, "tensor": [[-2.0, 0, 0.08], [0, -2.21, 0], [0.08, 0, -2.09]]}]}, "structure": {"cell": {"a": 12.103, "b": 3.374, "c": 5.784, "beta": 117.89}, "sites": [["Ca", "2a", 0, 0, 0], ["Zn", "2a", 0.2402, 0, 0.8913], ["Zn", "2a", 0.5006, 0, 0.4877], ["Zn", "2a", 0.7557, 0, 0.4133], ["O", "2a", 0.0552, 0, 0.6887], ["O", "2a", 0.3087, 0, 0.2922], ["O", "2a", 0.5742, 0, 0.2545], ["O", "2a", 0.7935, 0, 0.7895]], "relaxed_in": "r²SCAN", "starting_structure": "a calculated one from the Alexandria database"}, "ground_state": {"method": "r²SCAN", "program": "our DFT code", "energy_above_hull_meV_per_atom": 100, "magnetic_order": "none"}, "repeats": [{"of": "the electrons' response", "report": ["Electronic permittivity: no result. By our estimate, VASP's finite fields in HSE06 would take longer for this cell and gap than we allow."]}], "notes_on_the_results": {"notes": ["The field's k-mesh was a little too coarse. So HSE06's response is corrected by two thirds of the change that r²SCAN shows from that mesh to a converged one, since HSE06's electronic permittivity changed by about that share in our tests. Uncorrected, the mean electronic permittivity is 3.54.", "The remaining notes are on the crystal's structure and ground state.", "Learned potentials relaxed some other structures of this formula and put them higher, and DFT didn't calculate them, so one may still be lower."]}, "run_times": {"this_property": ["Our DFT code, HSE06 single point (8 atoms, 48 k-points): 12 s on 16 vCPUs (AMD EPYC).", "Our DFT code, HSE06 DFPT permittivity and Born charges with their ground state (8 atoms, 48 k-points): 5.0 min on 16 vCPUs (AMD EPYC).", "Our DFT code, r²SCAN DFPT permittivity and Born charges with their ground state (8 atoms, 48 k-points): 85 s on 4 vCPUs (AMD EPYC).", "Our DFT code, r²SCAN DFPT permittivity and Born charges with their ground state (8 atoms, 135 k-points, further k-points of its own for the field's response): 22 s on 16 vCPUs (AMD EPYC).", "Together these used 96 vCPU-minutes."]}}